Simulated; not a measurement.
{"material": "amorphous SiO₂/largely crystalline HfO₂ with an oxide layer of 75% In and 25% Ca", "family": "dipole layers between amorphous silica and largely crystalline hafnia", "design": {"dopant": "Ca", "codopant": "In", "share": 75}, "added_cations_1e14_per_cm2": {"Ca": 1.81, "In": 5.44}, "method": "Learned potentials made this structure. NEP89 quenched the two films, and PET-MAD relaxed them, and then, with every mass set to 25 u, melted the middle of the stack at 5000 K, held it at 3200 K for 4.5 ps, cooled it to 1400 K in 9 ps and then to 100 K, and relaxed it. r²SCAN at 500 eV (PAW, Γ point, dipole correction) then relaxed it for up to 12 steps, towards 0.12 eV/Å. Atoms tagged 0 stayed where the potentials put them, and those tagged 2 moved as one body. The undoped stacks' and crystalline oxides' values were calculated beforehand in the DFT code, with the same PAW files. A threshold shift is the vacuum step of a blank, which is the same stack with a layer of HfO₂, less this stack's.", "check_against_measurements": "This method missed its check: for six elements, differences between mean shifts were 0.32 V off, where 0.25 was allowed and predicting no change gives 0.44. That supports a large change's direction, and not its size. The other quantities are unchecked. No measured shift was compared for Ca. No measured shift was compared for In.", "limits": "There is no silicon channel, gate metal or fixed charge, and the layer was put at the interface by hand. The potentials have no explicit long-range electrostatics. PET-MAD's energies favour large dipoles more than r²SCAN's do, so it probably exaggerates differences between layers. The slab's free faces can set its gap. The melt's height is fixed by an assumed volume for each oxide, which the added thickness mostly repeats.", "note": "This is one small glass. Its step scatters from glass to glass by 0.6 to 1.2 V, depending on the layer, so only the mean of many is a prediction. A state's shares are as the DFT code divides it among the atoms, and another division would give other shares.", "zero_of_the_shifts": "The blank only adds HfO₂ to HfO₂, which should shift nothing, yet its vacuum step lies 0.26 ± 0.05 V from that of the stack with no layer, for an unknown cause. So the zero of these shifts is unsure by about that much, and those from the blank were mostly more negative than the measured ones.", "threshold_shift_of_all_cells_V": {"mean": -0.485, "standard_error": 0.079, "cells": 127, "mean_from_the_stack_with_no_layer": -0.219}, "r2SCAN": {"vacuum_step_hafnia_less_silica_eV": -0.321, "slab_gap_eV": 2.956, "highest_filled_state_shares": {"Si": 0.0, "O": 0.94, "Hf": 0.06, "In": 0.0, "Ca": 0.0}, "lowest_empty_state_shares": {"Si": 0.03, "O": 0.59, "Hf": 0.06, "In": 0.31, "Ca": 0.02}, "threshold_shift_V": -0.839, "largest_force_left_eV_per_angstrom": 0.145, "dopants": {"Ca": {"effective_coordination_number": 4.62, "oxygen_bond_angstrom": 2.43, "share_of_its_oxygens_on_Si": 0.73, "share_of_its_oxygens_on_Hf": 0.45}, "In": {"effective_coordination_number": 4.64, "oxygen_bond_angstrom": 2.114, "share_of_its_oxygens_on_Si": 0.26, "share_of_its_oxygens_on_Hf": 0.74}}, "Si_O_Si_bridges": 42, "oxygens_on_one_Si": 12, "O_O_bonds": 0}, "structure_from_the_learned_potentials": {"cell_angstrom": [10.5, 10.5, 29.0], "elements": "Si Si O O Si O Si O Si Si O O O O O O Si O O Si O O Si O O O O O Si O O O O Si O O Si Si O O Si O Si Si O O Si Si O O O O O O Si O O O O O O O Si O O Si O Si Si O O Si O O O O O O Hf O Hf O O O Hf O O O O O O O Hf O O Hf O O O Hf O Hf Hf Hf Hf O Hf O Hf Hf O Hf O O O O O Hf O O Hf Hf O O Hf Hf O O O O O O O O O Hf Hf O O O Hf O Hf Hf In O O O O O O In O Ca O In In O In In Ca O O", "tags": "0101000011100001110111100100111111100110000111000101011000111001111011102221111221112111112212221111212212212112212121122121211112111222112111121111111111111111111", "positions_angstrom": [[4.026, 0.804, 5.996], [9.101, 4.063, 10.548], [7.85, 9.579, 5.15], [6.84, 7.23, 9.856], [6.425, 9.243, 5.908], [7.815, 1.216, 8.364], [9.622, 6.257, 5.826], [5.628, 2.714, 8.644], [3.587, 8.632, 9.351], [2.875, 2.272, 10.74], [1.93, 2.661, 11.976], [0.784, 2.546, 5.305], [5.471, 4.987, 5.357], [0.204, 5.222, 5.125], [9.85, 6.064, 7.444], [4.528, 7.569, 8.479], [6.932, 2.08, 9.39], [2.29, 9.503, 8.882], [6.724, 6.075, 7.418], [5.851, 6.593, 8.738], [10.172, 4.359, 9.396], [3.535, 3.569, 10.047], [6.934, 8.507, 15.662], [9.876, 7.841, 5.478], [8.093, 5.905, 5.316], [9.529, 2.845, 18.972], [2.8, 4.302, 5.245], [1.184, 4.244, 7.318], [7.545, 6.746, 11.251], [6.46, 1.097, 10.592], [1.432, 6.277, 9.129], [2.003, 1.602, 9.533], [0.062, 1.482, 13.558], [4.642, 3.969, 8.943], [5.359, 5.269, 9.548], [3.598, 0.368, 7.53], [8.024, 10.09, 8.274], [1.316, 7.154, 10.507], [3.038, 9.62, 13.167], [4.524, 2.376, 5.84], [1.084, 0.961, 5.609], [5.212, 10.276, 5.524], [9.383, 9.387, 5.72], [0.491, 2.766, 12.718], [0.909, 6.316, 11.798], [1.181, 10.228, 15.613], [1.238, 4.073, 5.706], [2.177, 0.593, 8.318], [4.113, 4.438, 7.497], [2.089, 6.386, 15.678], [6.049, 7.687, 5.509], [2.896, 7.741, 10.584], [2.629, 0.649, 5.128], [8.44, 9.6, 9.75], [9.588, 4.082, 14.776], [6.734, 9.429, 7.51], [9.28, 9.691, 7.325], [1.032, 0.646, 7.196], [7.828, 3.248, 9.991], [5.565, 8.63, 14.778], [0.233, 8.339, 10.297], [10.432, 10.447, 5.027], [4.257, 4.004, 5.94], [8.482, 5.43, 11.122], [6.469, 6.481, 12.437], [9.415, 9.041, 10.948], [9.815, 10.143, 12.036], [0.467, 5.274, 8.338], [5.197, 0.185, 11.054], [8.518, 7.93, 11.72], [4.705, 9.643, 9.924], [6.55, 6.152, 5.823], [5.508, 9.962, 23.161], [7.974, 8.543, 21.818], [2.958, 10.086, 23.274], [1.422, 10.068, 19.624], [3.73, 8.166, 17.776], [0.199, 1.344, 21.22], [0.998, 6.32, 13.822], [10.481, 10.114, 23.317], [9.81, 1.54, 22.964], [6.687, 10.234, 19.591], [4.225, 10.488, 18.626], [9.02, 5.149, 18.028], [9.577, 4.877, 22.831], [5.58, 4.482, 14.709], [8.295, 3.726, 13.838], [4.217, 3.056, 19.008], [1.785, 1.462, 17.698], [0.245, 4.93, 21.209], [3.07, 6.744, 23.202], [7.998, 4.691, 21.647], [2.677, 3.335, 17.798], [0.574, 3.202, 23.111], [8.443, 6.569, 23.292], [6.73, 10.148, 21.591], [1.266, 4.767, 17.581], [5.94, 1.304, 14.065], [6.584, 1.99, 17.128], [2.291, 6.716, 17.65], [5.538, 1.487, 21.355], [5.337, 8.776, 18.902], [4.213, 8.426, 22.712], [1.903, 3.198, 21.585], [10.27, 8.49, 19.064], [2.726, 8.453, 21.298], [1.614, 10.149, 21.668], [3.033, 6.071, 13.335], [4.265, 1.24, 22.965], [0.306, 1.242, 19.103], [0.198, 8.403, 21.252], [9.635, 8.218, 22.869], [0.383, 6.629, 23.173], [5.349, 8.518, 21.006], [2.803, 4.991, 21.358], [6.179, 6.773, 19.289], [5.791, 1.93, 23.973], [5.424, 4.777, 19.108], [9.58, 10.322, 18.565], [8.66, 3.149, 23.673], [6.939, 6.518, 21.775], [0.055, 4.723, 19.162], [8.049, 1.059, 22.243], [1.472, 3.181, 19.601], [4.332, 5.127, 22.866], [7.766, 6.724, 17.91], [8.764, 7.226, 19.656], [9.682, 5.716, 14.77], [3.767, 5.331, 17.993], [3.489, 3.204, 23.036], [9.357, 3.248, 16.121], [5.407, 5.178, 21.164], [6.632, 4.918, 17.465], [5.562, 6.956, 23.149], [2.743, 1.335, 21.444], [1.696, 6.653, 21.604], [7.997, 3.35, 17.729], [6.626, 8.593, 17.292], [6.021, 4.482, 23.653], [3.881, 0.321, 15.9], [4.641, 10.274, 14.169], [1.233, 8.503, 17.521], [2.63, 10.098, 17.289], [6.85, 2.996, 22.733], [10.107, 8.943, 15.842], [7.361, 6.928, 15.639], [6.809, 3.28, 19.472], [8.114, 9.516, 15.132], [3.464, 3.292, 15.938], [1.169, 6.634, 19.442], [0.363, 8.155, 14.006], [5.407, 2.562, 15.57], [9.356, 7.818, 17.315], [8.197, 0.852, 13.464], [9.855, 3.132, 11.624], [5.631, 1.506, 19.104], [1.069, 10.113, 13.475], [0.555, 3.951, 13.874], [3.706, 5.179, 15.031], [7.262, 5.522, 14.128], [4.369, 7.617, 12.463], [5.609, 9.797, 12.307], [3.983, 1.255, 11.312]]}, "structure_after_r2SCAN": {"cell_angstrom": [10.5, 10.5, 29.0], "elements": "Si Si O O Si O Si O Si Si O O O O O O Si O O Si O O Si O O O O O Si O O O O Si O O Si Si O O Si O Si Si O O Si Si O O O O O O Si O O O O O O O Si O O Si O Si Si O O Si O O O O O O Hf O Hf O O O Hf O O O O O O O Hf O O Hf O O O Hf O Hf Hf Hf Hf O Hf O Hf Hf O Hf O O O O O Hf O O Hf Hf O O Hf Hf O O O O O O O O O Hf Hf O O O Hf O Hf Hf In O O O O O O In O Ca O In In O In In Ca O O", "tags": "0101000011100001110111100100111111100110000111000101011000111001111011102221111221112111112212221111212212212112212121122121211112111222112111121111111111111111111", "positions_angstrom": [[4.026, 0.804, 5.996], [9.067, 4.12, 10.527], [7.85, 9.579, 5.15], [6.822, 7.279, 9.846], [6.425, 9.243, 5.908], [7.815, 1.216, 8.364], [9.622, 6.257, 5.826], [5.628, 2.714, 8.644], [3.59, 8.643, 9.373], [2.831, 2.315, 10.732], [1.87, 2.698, 11.964], [0.784, 2.546, 5.305], [5.471, 4.987, 5.357], [0.204, 5.222, 5.125], [9.85, 6.064, 7.444], [4.524, 7.586, 8.483], [6.935, 2.089, 9.388], [2.297, 9.515, 8.896], [6.724, 6.075, 7.418], [5.85, 6.609, 8.74], [10.155, 4.356, 9.375], [3.508, 3.599, 10.03], [6.838, 8.737, 15.662], [9.876, 7.841, 5.478], [8.093, 5.905, 5.316], [9.338, 3.308, 18.993], [2.8, 4.302, 5.245], [1.184, 4.244, 7.318], [7.526, 6.812, 11.249], [6.453, 1.119, 10.596], [1.418, 6.271, 9.157], [1.986, 1.615, 9.519], [-0.052, 1.597, 13.549], [4.645, 3.975, 8.945], [5.37, 5.275, 9.539], [3.598, 0.368, 7.53], [8.024, 10.09, 8.274], [1.317, 7.167, 10.531], [2.968, 9.761, 13.159], [4.524, 2.376, 5.84], [1.084, 0.961, 5.609], [5.212, 10.276, 5.524], [9.383, 9.387, 5.72], [0.439, 2.872, 12.731], [0.948, 6.373, 11.859], [1.1, 10.461, 15.576], [1.238, 4.073, 5.706], [2.177, 0.593, 8.318], [4.113, 4.438, 7.497], [2.0, 6.77, 15.742], [6.049, 7.687, 5.509], [2.895, 7.755, 10.597], [2.629, 0.649, 5.128], [8.44, 9.605, 9.741], [9.542, 4.229, 14.775], [6.734, 9.429, 7.51], [9.28, 9.691, 7.325], [1.032, 0.646, 7.196], [7.813, 3.274, 9.981], [5.437, 8.804, 14.821], [0.225, 8.34, 10.298], [10.432, 10.447, 5.027], [4.257, 4.004, 5.94], [8.458, 5.505, 11.055], [6.441, 6.569, 12.429], [9.42, 9.077, 10.947], [9.833, 10.224, 11.976], [0.467, 5.274, 8.338], [5.172, 0.239, 11.068], [8.505, 7.989, 11.73], [4.701, 9.652, 9.967], [6.55, 6.152, 5.823], [5.338, 10.368, 23.176], [7.804, 8.949, 21.833], [2.789, 10.492, 23.289], [1.287, 10.486, 19.624], [3.604, 8.588, 17.843], [0.034, 1.755, 21.239], [0.988, 6.479, 13.901], [10.312, 10.52, 23.332], [9.64, 1.945, 22.979], [6.538, 10.641, 19.591], [4.12, 10.911, 18.569], [8.951, 5.477, 17.703], [9.407, 5.283, 22.846], [5.526, 4.698, 14.854], [8.253, 3.948, 13.802], [4.028, 3.51, 19.096], [1.619, 1.848, 17.719], [0.082, 5.339, 21.237], [2.9, 7.149, 23.217], [7.828, 5.097, 21.662], [2.478, 3.734, 17.883], [0.404, 3.608, 23.126], [8.273, 6.975, 23.307], [6.56, 10.553, 21.606], [1.141, 5.226, 17.677], [5.809, 1.511, 14.046], [6.391, 2.38, 17.143], [2.203, 7.12, 17.697], [5.368, 1.893, 21.37], [5.235, 9.191, 18.91], [4.043, 8.832, 22.727], [1.733, 3.604, 21.6], [10.23, 8.909, 19.1], [2.556, 8.858, 21.313], [1.445, 10.555, 21.683], [3.042, 6.259, 13.513], [4.095, 1.645, 22.98], [0.114, 1.69, 19.145], [0.019, 8.819, 21.258], [9.465, 8.624, 22.884], [0.213, 7.035, 23.188], [5.161, 8.948, 21.0], [2.634, 5.397, 21.372], [6.256, 7.182, 19.446], [5.621, 2.336, 23.988], [5.305, 5.171, 19.139], [9.396, 10.714, 18.774], [8.491, 3.555, 23.688], [6.769, 6.924, 21.789], [-0.21, 5.29, 19.171], [7.879, 1.465, 22.258], [1.258, 3.608, 19.626], [4.163, 5.532, 22.881], [7.713, 7.049, 17.943], [9.017, 7.163, 19.598], [9.702, 5.853, 14.836], [3.73, 5.741, 17.865], [3.319, 3.609, 23.05], [9.226, 3.368, 16.093], [5.236, 5.582, 21.174], [6.509, 5.341, 17.523], [5.392, 7.361, 23.164], [2.573, 1.74, 21.458], [1.527, 7.059, 21.619], [7.857, 3.72, 17.676], [6.478, 8.834, 17.279], [5.851, 4.888, 23.668], [3.766, 0.672, 15.849], [4.541, 10.449, 14.164], [1.096, 8.882, 17.548], [2.486, 10.506, 17.285], [6.68, 3.402, 22.748], [10.012, 9.161, 15.791], [7.374, 7.195, 15.63], [6.658, 3.684, 19.464], [7.982, 9.774, 15.106], [3.287, 3.614, 16.022], [1.164, 7.072, 19.495], [0.282, 8.309, 14.004], [5.135, 2.71, 15.567], [9.161, 8.347, 17.408], [8.067, 1.067, 13.498], [9.812, 3.236, 11.636], [5.461, 1.935, 19.127], [0.998, 10.257, 13.434], [0.509, 4.055, 13.881], [3.736, 5.559, 15.326], [7.191, 5.697, 14.196], [4.358, 7.712, 12.524], [5.569, 9.909, 12.363], [3.957, 1.31, 11.291]]}, "run_times": ["melt and quench of 2 cells with the learned potential PET-MAD, 64 runs (163 atoms): 2,152 to 5,158 s each on 4 vCPUs (AMD EPYC, Intel Xeon).", "r²SCAN relaxation, 127 runs (163 atoms): 127 to 1,056 s each on 16 vCPUs (AMD EPYC, Intel Xeon).", "HSE06 single point, 4 runs (163 atoms): 449 to 488 s each on 16 vCPUs (AMD EPYC)."]}